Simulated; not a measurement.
{"formula": "VRh8Pt2", "space_group": "P-1", "property": "Bader charges", "method": {"name": "r²SCAN, with Bader's analysis of the density", "program": "our DFT code", "known_error": "In our tests on over 100 crystals, our DFT code's and VASP's mean charges of an element differed by 0.01 e in the median, and by about 0.3 e at most, in perchlorates, where our DFT code's match a calculation with all the electrons."}, "notes": ["Sites are numbered by element in the order of the structure's list, and are given only where an element's atoms differ by 0.05 e or more.", "A Bader charge is not an oxidation state: in a salt it's usually smaller, and in an alloy it also counts how the atoms share the space.", "Our own script averages the atoms' charges, and gives any maximum of the density on a bond between two like atoms of a non-metal or metalloid to those atoms.", "Electrons between the atoms, as in an electride, count as an atom's unless the density has a maximum there.", "The values leave out spin–orbit coupling."], "values": {"mean_charges_e": {"V": 1.31, "Rh": -0.06, "Pt": -0.42}, "charges_of_unlike_sites_e": {"Rh1": -0.14, "Rh2": -0.04, "Rh3": 0.04, "Rh4": -0.11}, "mean_basin_volumes_Å3": {"V": 9.1, "Rh": 14.0, "Pt": 15.9}}, "structure": {"cell": {"a": 4.674, "b": 4.675, "c": 7.144, "alpha": 96.23, "beta": 90.05, "gamma": 99.5}, "sites": [["V", "1a", 0, 0, 0], ["Rh", "2i", 0.0903, 0.5461, 0.1795], ["Rh", "2i", 0.182, 0.0919, 0.3604], ["Rh", "2i", 0.2701, 0.6332, 0.547], ["Rh", "2i", 0.4537, 0.7296, 0.9111], ["Pt", "2i", 0.3584, 0.1794, 0.7331]], "relaxed_in": "r²SCAN", "starting_structure": "a calculated one from the Alexandria database"}, "ground_state": {"method": "r²SCAN", "program": "our DFT code", "energy_above_hull_meV_per_atom": 45, "magnetic_order": "none"}, "run_times": {"this_property": ["Our DFT code, r²SCAN single point with Bader charges (11 atoms, 560 k-points): 28 s on 16 vCPUs (AMD EPYC)."]}}